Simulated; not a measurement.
{"formula": "NH4In(HPO3)2", "space_group": "P6_3mc", "property": "orbital make-up of the electronic states", "method": {"name": "r²SCAN+rVV10, with Löwdin's projections of the states", "program": "our DFT code", "known_error": "In our tests on 61 crystals, our DFT code and VASP agreed within 0.05 eV on a centre and 1 point on a share nine times in ten, but another choice of orbitals often changes a share by 10 to 60% of itself, and typically moves a centre by 0.1 eV, or by 0.3 for an early metal's d and 0.7 for a metal's p."}, "notes": ["Our DFT code projects the states on free atoms' orbitals, made orthogonal by Löwdin's method, and our own script averages over energy, so counts and shares are approximate.", "A shell's centre is the mean energy of the middle 80% of its filled states, over all its element's atoms, and its marks are the means around their 10% and 90% points. Its count includes its share of the bonds, so a formally empty shell has one too.", "What a shell has below the lowest energy that is counted, as in the 2s bands of N, O and F, is left out, so its count can be short.", "Energies are from the valence-band top, and states are counted down to −12 eV, or −17 for In 5s. A shell may have gaps between its marks, so its centre is a mean and needn't be a level. Weight in a distant band can pull a mark far out, and the centre too.", "The shares of the highest filled and the lowest empty state are means over any states that are degenerate with them. Those within 0.3 eV can differ, since a flatter band nearby can outweigh that state.", "The rest of the states lies in shells that aren't named, such as most elements' outer s, or in no orbital, as between the atoms.", "These states are calculated without spin–orbit coupling, which would split In 5p.", "The remaining notes are on the crystal's structure and ground state.", "The gap in r²SCAN+rVV10 is typically 20 to 30% too narrow, by our tests."], "values": {"filled_shells": {"N 2p": {"electrons_per_atom": 4.2, "centre_eV": -7.43, "lower_mark_eV": -7.7, "upper_mark_eV": -6.4}, "H 1s": {"electrons_per_atom": 0.7, "centre_eV": -5.74, "lower_mark_eV": -8.0, "upper_mark_eV": -1.1}, "In 5s": {"electrons_per_atom": 0.5, "centre_eV": -6.67, "lower_mark_eV": -8.9, "upper_mark_eV": -2.9}, "In 5p": {"electrons_per_atom": 0.8, "centre_eV": -4.75, "lower_mark_eV": -7.8, "upper_mark_eV": -1.9}, "P 3p": {"electrons_per_atom": 1.5, "centre_eV": -5.2, "lower_mark_eV": -7.3, "upper_mark_eV": -2.9}, "O 2p": {"electrons_per_atom": 5.0, "centre_eV": -2.6, "lower_mark_eV": -6.2, "upper_mark_eV": -0.7}}, "shares_within_0.3_eV_of_the_valence_band_top_percent": {"O 2p": 99, "the rest": 1}, "shares_within_0.3_eV_of_the_conduction_band_bottom_percent": {"In 5s": 49, "P 3p": 9, "H 1s": 7, "O 2p": 6, "In 5p": 2, "the rest": 27}, "shares_of_the_highest_filled_state_percent": {"O 2p": 100}, "shares_of_the_lowest_empty_state_percent": {"In 5s": 48, "H 1s": 8, "P 3p": 7, "O 2p": 4, "In 5p": 3, "the rest": 29}}, "structure": {"cell": {"a": 5.456, "c": 13.004}, "sites": [["N", "2b", "1/3", "2/3", 0], ["H", "2a", 0, 0, 0.2439], ["H", "2b", "1/3", "2/3", 0.4384], ["H", "2b", "1/3", "2/3", 0.9214], ["H", "6c", 0.4354, 0.5646, 0.0266], ["In", "2b", "1/3", "2/3", 0.7013], ["P", "2a", 0, 0, 0.1364], ["P", "2b", "1/3", "2/3", 0.3307], ["O", "6c", 0.1542, 0.8458, 0.5996], ["O", "6c", 0.4886, 0.5114, 0.2998]], "relaxed_in": "r²SCAN+rVV10", "starting_structure": "a measured one from the Crystallography Open Database"}, "ground_state": {"method": "r²SCAN+rVV10", "program": "our DFT code", "energy_above_hull_meV_per_atom": 12, "magnetic_order": "none"}, "run_times": {"this_property": ["Our DFT code, r²SCAN+rVV10 single point with density of states (32 atoms, 108 k-points, 720-point k-mesh for the density of states): 25 s on 16 vCPUs (AMD EPYC)."]}}